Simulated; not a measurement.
{"formula": "YScCSe", "space_group": "P-6m2", "property": "Bader charges", "method": {"name": "r²SCAN, with Bader's analysis of the density", "program": "our DFT code", "known_error": "In our tests on over 100 crystals, our DFT code's and VASP's mean charges of an element differed by 0.01 e in the median, and by about 0.3 e at most, in perchlorates, where our DFT code's match a calculation with all the electrons."}, "notes": ["A Bader charge is not an oxidation state: in a salt it's usually smaller, and in an alloy it also counts how the atoms share the space.", "Our own script averages the atoms' charges, and gives any maximum of the density on a bond between two like atoms of a non-metal or metalloid to those atoms.", "Electrons between the atoms, as in an electride, count as an atom's unless the density has a maximum there."], "caution": "The crystal's structure or ground state is in some doubt; see the notes after the results.", "values": {"mean_charges_e": {"Y": 1.84, "Sc": 1.77, "C": -2.23, "Se": -1.37}, "mean_basin_volumes_Å3": {"Y": 14.2, "Sc": 10.5, "C": 20.3, "Se": 28.4}}, "structure": {"cell": {"a": 3.642, "c": 12.769}, "sites": [["Y", "2g", 0, 0, 0.3421], ["Sc", "2h", "1/3", "2/3", 0.1434], ["C", "2i", "2/3", "1/3", 0.2373], ["Se", "1a", 0, 0, 0], ["Se", "1d", "1/3", "2/3", 0.5]], "relaxed_in": "r²SCAN", "starting_structure": "a calculated one from the Open Quantum Materials Database"}, "ground_state": {"method": "r²SCAN", "program": "our DFT code", "energy_above_hull_meV_per_atom": 37, "magnetic_order": "none"}, "notes_on_the_results": {"notes": ["The remaining notes are on the crystal's structure and ground state.", "The ground state's bands, in r²SCAN, touch or overlap only slightly, and that functional can close a real gap."]}, "run_times": {"this_property": ["Our DFT code, r²SCAN single point with Bader charges (8 atoms, 784 k-points): 28 s on 4 vCPUs (Intel Xeon)."]}}